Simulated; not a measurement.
{"formula": "AlV3O9", "space_group": "C2/c", "property": "point defect", "of": {"defect": "Mn on V's site", "site": ["V", "4e", 0, 0.4858, 0.25]}, "method": {"name": "r²SCAN supercell at one k-point, searched from several starting structures in PBEsol, relaxed in VASP, given its energies by single points in our DFT code, corrected for its size, and set against HSE06's band edges", "program": "VASP 6.6.1 for the supercells' structures, with our DFT code for their energies, our DFT code for the band edges and the permittivity, and pydefect 0.10.1 for the correction", "known_error": "Twenty-nine levels of Ti to Cu, nearly all in tetrahedral semiconductors, were 0.2 eV from measured ones on average, but both in gaps of over 3.5 eV were 0.8 too high; formation energies were 0.5 eV off for Schottky and Frenkel pairs, nearly all in halides, and a like calculation of neutral oxygen vacancies was 0.8 eV off. All those tests but the oxygen vacancies' had VASP's energies for the supercells, and not our DFT code's. The cells weren't relaxed again in our DFT code, which would usually change the energies only slightly. A capture's relaxation and emission peak are more sensitive to that."}, "notes": ["The remaining notes are on the crystal's structure and ground state.", "In our tests on thirteen oxides of pentavalent V, the gap in r²SCAN was from 13% narrower than the measured one to 30% wider, and more often wider."], "caution": "Some of these results are doubtful; see the notes after them.", "values": {"host_band_gap_eV": 3.9, "stable_charges": [2, 1, 0, -1], "further_charges_may_be_stable": true, "transition_levels": [{"charges": "+2/+1", "above_valence_band_eV": 0.6, "below_conduction_band_eV": 3.3}, {"charges": "+1/0", "above_valence_band_eV": 1.34, "below_conduction_band_eV": 2.56}, {"charges": "0/-1", "above_valence_band_eV": 2.91, "below_conduction_band_eV": 0.98}], "formation_energy_with_fermi_level_at_valence_band_top_eV": {"+2": -0.06, "+1": 0.54, "0": 1.88, "-1": 4.79}, "formation_energy_with_fermi_level_in_mid_gap_eV": 1.88, "growth_for_these_energies": {"favours_the_defect": "most", "chemical_potentials_from_elements_at_0_K_eV": {"Mn": -3.83, "V": -5.92}, "in_equilibrium_with": ["the phases into which the crystal would decompose, in its place", "O₂ gas at 1000 K and 1 bar", "solid V₂O₅ from our own calculations", "solid MnO₂ from the Materials Project"]}, "unpaired_electrons": {"+2": 0, "+1": 1, "0": 2, "-1": 3}, "capture_of_a_carrier": {"charge_before": 1, "captures": "electron", "zero_phonon_line_eV": 2.56, "relaxation_energy_eV": 0.64, "mean_phonon_energy_meV": 97, "huang_rhys_factor": null, "classical_barrier_to_nonradiative_capture_eV": null, "emission_peak_if_radiative_eV": 1.92, "emission_width_at_300_K_eV": 0.6}}, "structure": {"cell": {"a": 13.834, "b": 6.854, "c": 9.838, "beta": 125.85}, "sites": [["Al", "4c", 0.25, 0.25, 0], ["V", "4e", 0, 0.4858, 0.25], ["V", "8f", 0.1248, 0.1031, 0.1823], ["O", "4a", 0, 0, 0], ["O", "8f", 0.0734, 0.3337, 0.1939], ["O", "8f", 0.1033, 0.3762, 0.9076], ["O", "8f", 0.1693, 0.0355, 0.8476], ["O", "8f", 0.2333, 0.1294, 0.1586]], "relaxed_in": "r²SCAN", "starting_structure": "a calculated one from the Alexandria database"}, "ground_state": {"method": "r²SCAN", "program": "our DFT code", "energy_above_hull_meV_per_atom": 7, "magnetic_order": "none"}, "notes_on_the_results": {"notes": ["Charges from +2 to −2 were calculated, in a supercell of 78 atoms whose images lie 9.8 Å apart. There, at one mean-value k-point, away from Γ, VASP relaxed about 27 defect structures with PBEsol, and then, with r²SCAN, the best at each charge that the defect held. A relaxation stops, often at its first step in the second functional, once it is predicted to gain under 4 meV more in the first or 8 meV in the second, and that gain is counted. One that runs out of steps may have up to 50 meV left. The size correction (after Kumagai and Oba) uses a static permittivity of 8.2 to 9.3 by axis. Of two sites it is on the one that is lowest at a charge of +2, by 0.07 eV in PBEsol. Its other charges were started only there, and on another site its levels may differ.", "Aligned by the mean electrostatic potential, HSE06's valence-band top lies 0.72 eV below r²SCAN's, and its conduction-band bottom 0.48 eV above r²SCAN's, whose gap is 2.70 eV with the supercell's settings. Unless it is said below, a deep level stays put while those edges move, so its depth changes by that edge's shift.", "The formation energies and levels are from single points in our DFT code with r²SCAN, at the same k-point, on the structures that VASP relaxed: the perfect cell's and the defect's at charges of +2, +1, 0, −1 and −2. The elements' energies are our DFT code's too, as the chemical potentials are. The structures, the spins, the orbitals that decide which states count and the relaxation that follows a capture are VASP's. So are r²SCAN's own gap and band edges above, and the energy by which the perfect crystal traps a carrier, which therefore compares only roughly with the energies here.", "At a charge of +2, it has 4 O at 1.59 to 1.64 Å, where V had 4 O at 1.66 to 1.75 Å. At a charge of +1, with one unpaired electron and 80% of the atoms' spin on one Mn, it has 4 O at 1.61 to 1.69 Å, where V had 4 O at 1.66 to 1.75 Å. At a charge of 0, with two unpaired electrons and 84% of the atoms' spin on one Mn, it has 4 O at 1.64 to 1.73 Å, where V had 4 O at 1.66 to 1.75 Å. At a charge of −1, with three unpaired electrons and 89% of the atoms' spin on one Mn, it has 4 O at 1.68 to 1.83 Å, where V had 4 O at 1.66 to 1.75 Å.", "These energies put the crystal 7 meV per atom above its competing phases of other formulas, which is within the functional's error, so it is taken as level with them, which narrows the chemical potentials' range or fixes them.", "At a charge of +1 the defect can capture an electron from the conduction-band bottom, which frees 2.56 eV. The atoms then move, by 1.2 amu^½ Å in mass-weighted distance, and give 0.64 eV to phonons, so the emission peaks at 1.92 eV. Of that relaxation, 0.26 eV is the correction for the cell's size, mostly for the ions' polarisation beyond it. The motion and its forces are only those within the cell. By the forces that set off that motion, the phonons' mean energy is 97 meV. That makes the band 0.59 eV wide at half its height in the cold, and 0.60 eV at 300 K. The classical barrier to capture and the Huang–Rhys factor are too sensitive to the small forces that were left on the initial structure to be given. Any error in HSE06's gap passes into these energies. Stiff modes rule the phonons' mean energy, so a Huang–Rhys factor made from it would be a lower bound. This isn't the light of a transition within Mn's own d or f shells, which wasn't calculated. The electron is taken from its band's edge, though by this method it first traps itself in this crystal, by 0.41 eV, which would lower the zero-phonon line by as much. In our tests in GaN, this method's emission peaks were 0.15 to 0.9 eV too low.", "Where Mn has a partly filled d or f shell, its levels are less sure, since r²SCAN misplaces such a shell. At a charge of −2 a state with four unpaired electrons lay lowest in PBEsol, but had some of its charge in a band. So the one that was kept, with no unpaired electrons, may be an excited state, and that charge more stable than it seems.", "With the Fermi level at the valence-band top, the formation energy is 9.79 eV at a charge of −2. By these runs that charge is never stable, and in a larger cell the defect may not keep it.", "O₂ is taken as no richer than at 1000 K and 1 bar, and all else is at 0 K. With the Fermi level less than 0.03 eV above the valence-band top its energy is below zero, so it would form until it had pushed the Fermi level back.", "The level (+2/+1) lies inside r²SCAN's own valence band, and would leave the gap if it moved with that edge to HSE06's. By this method, the last hole at a charge of +2 is bound hardly more deeply, if at all, than one that traps itself in the perfect crystal, which gains 0.43 eV with its self-interaction avoided. So it may belong or pass to the host, and that charge may not be stable. Only the nearest neighbours are listed, so longer bonds may be left out. In such a compound of V, HSE06's gap may be too wide as well as too narrow, and the levels' depths err with it. The edges' error also passes into the formation energies of charged states, and of those with a shallow or localised carrier."]}, "run_times": {"this_property": ["Our DFT code, r²SCAN single point, 7 runs: from 6 s (26 atoms, 30 k-points) to 2.0 min (78 atoms, 1 k-point, spin-polarised, charged cell) on 4 vCPUs, summing to 7.6 min.", "Our DFT code, HSE06 single point with band energies (26 atoms, 30 k-points, bands at 2 k-points): 2.6 min on 16 vCPUs (AMD EPYC).", "Our DFT code, r²SCAN single point with band energies (26 atoms, 60 k-points, bands at 4 k-points): 9 s on 16 vCPUs (AMD EPYC).", "Our DFT code, r²SCAN DFPT Γ-point phonons, permittivity and Born charges with their ground state (26 atoms, 45 k-points, further k-points of its own for the field's response): 61 s on 16 vCPUs (AMD EPYC).", "pydefect, finite-size charge corrections, 26 runs: 2 to 4 s each on 4 vCPUs, summing to 67 s.", "Its runs, timed or not, include those on the perfect crystal, and any on an element, but not those behind its hull of competing phases."]}}